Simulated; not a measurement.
{"subject": "Diffusion of one Mo adatom on Ir(111) with a quarter monolayer of O", "series": ["Adatoms on Ir(111) with a quarter monolayer of O, in which the adatom changes", "Mo adatoms on Ir(111), with a quarter monolayer of an adsorbate, in which the adsorbate changes"], "substrate": "The cell has Ir₆₄O₄ and one adatom, in 10.84 × 10.84 Å at 60°, and is 23.4 Å high. It was cut from the fcc crystal (a = 3.834 Å in r²SCAN+rVV10), with close-packed rows along x, and its lowest 32 atoms are held. The added element's arrangement is a chosen model, p(2×2) and begun in the fcc hollows, and wasn't compared with others, such as mixed, clustered or misfitted ones. The clean slab was relaxed in each semilocal method, also from one random shake, which found nothing lower by over 0.02 eV. No other reconstruction was tried, whatever the real face does.", "method": {"r²SCAN+rVV10": "Plane-wave PAW in the DFT code, with a cutoff of 570 eV (the middle of a smooth one), 3 × 3 k-points centred on Γ, Gaussian smearing of 0.15 eV extrapolated to zero, and a dipole correction. Spin is collinear, with a free moment. Each site and saddle is converged to 0.03 eV/Å on DFT's own forces, and each saddle's DFT curvature along its path is negative or nearly zero, unless a doubt says otherwise. Forces had an SCF tolerance of 1e-6 eV an atom, which is looser than the default. Each energy had the default, and the program's search for lower electronic states.", "PBEsol": "Converged in the same way at its own lattice constant (-0.1%), with a cutoff of 510 eV. Its points began at r²SCAN+rVV10's, and it had no search of its own for other sites or paths.", "RPBE": "Converged in the same way at its own lattice constant (+1.4%), with a cutoff of 510 eV. r²SCAN+rVV10's points didn't give its barriers, so it had a search of its own, from those paths.", "search": "The learned potential PET-MAD-S v1.6.0, corrected to this case's 27 r²SCAN+rVV10 points, proposed the structures. From 10 unlike places it found 5 sites and traced 5 paths between sites. Exchange with the surface's atoms isn't covered. Every energy here is DFT's, but which sites a saddle joins, and the stability of each point in other directions, rest on that corrected potential.", "left_out": "The energies have no zero-point or thermal part, and no spin–orbit coupling. The cell is neutral, and the surface has no defects but those named."}, "known_errors": ["No measurement on a strained, capped, alloyed or partly covered metal was compared. Against 87 measured barriers on flat faces, mostly of metals, r²SCAN+rVV10's median error is 26% (0.08 eV), more often too high than too low, which misses our mark of 20%. Between cases that share an adatom or a substrate and differ by over 0.1 eV, it has the right order in 169 of 186 pairs, with a mean error of 47% of the mean difference. The measurements have errors too, and those of different laboratories sometimes differ severalfold. On the 67 that all three have, the median errors are 25% in r²SCAN+rVV10, 26% in PBEsol and 19% in RPBE.", "Against 26 measured adsorption energies of metal atoms, nearly all on metals, r²SCAN+rVV10's median error is 26% (0.53 eV; always guessing the measured median gives 15%), and it binds too strongly in 21. That misses our mark of 10%.", "A harder search from other starts, begun on another potential, was made for 24 random cases of this sort. It changed none of 31 barriers by over 0.03 eV, and 2 more had a value in only one of the searches. Rearranged structures are only met by chance, and it met one over 0.1 eV below the usual search's lowest in 1 of those cases. In one its lowest site was 1.6 eV (20%) higher.", "In 15 random cases on flat metals, two more layers with a finer k-mesh and more vacuum changed barriers by a mean of 0.01 eV (2% of their mean size) and at most 0.03 eV, and adsorption energies by a mean of 0.04 eV (1% or less of their mean size) and at most 0.14 eV. In 1 case the larger cell gave no barrier. In one more the two cells' lowest sites were unlike structures, 2.8 eV apart.", "In 11 random cases on flat metals, a wider cell changed barriers by a mean of 0.01 eV (3% of their mean size) and at most 0.07 eV, and adsorption energies by a mean of 0.04 eV (1% of their mean size) and at most 0.11 eV. In one more the two cells' lowest sites were unlike structures, 1.1 eV apart."], "meanings": "An adsorption energy is from the clean slab and the free atom, and is negative where the atom binds. A barrier for hopping is the highest saddle on the lowest route that was found from the adatom's lowest site to a copy of it, less that site's energy. A structure counts as rearranged, and not as a site, if an atom of the slab has left its place, or if the adatom lies over 2 Å below where it would touch the slab from above (by covalent radii). The capping O isn't counted in that height, so a site may lie between the caps or under them. At a site the O may have moved to the next hollow, but not off the slab.", "doubts": ["Some of these results are doubtful; see the notes after them."], "energies_eV": {"adsorption energy": {"r²SCAN+rVV10": -6.64, "PBEsol": -7.633}, "adsorption energy in the rearranged structure": {"r²SCAN+rVV10": -8.641}}, "not_found": ["r²SCAN+rVV10 has no barrier for hopping in the easiest direction, as the paths that were tried lead down into a rearranged structure.", "RPBE has no barrier for hopping in the easiest direction, as the paths that were tried lead down into a rearranged structure.", "The adsorption energy isn't given in RPBE. Near r²SCAN+rVV10's site it converged to -7.67 eV, in a structure that its search didn't count as a site, and the lowest one that it did count has -3.44 eV."], "agreement_between_methods": ["The adsorption energy spans 0.993 eV among these 2 methods, or 14% of their mean size.", "They agree on the sign of each energy that more than one of them gives."], "sites_and_saddles_in_r²SCAN+rVV10": {"lowest site": {"nearest_neighbours_A": "2 O at 1.78, 1 Ir at 2.40, 2 Ir at 2.60", "height_over_the_clean_slab's_outermost_atom_A": 0.79, "most_displaced_atom_of_the_slab": "O, by 1.71 Å, with its neighbours 1 Mo at 1.78 Å", "adatom's_Bader_charge_e": 1.76, "adatom's_Hirshfeld_moment_muB": 0.0, "change_in_the_work_function_eV": -0.5, "atoms_around_the_adatom_A": "Mo 0.00 0.00 0.00; O 1.54 -0.87 0.22; O 0.02 1.76 0.21; Ir -1.22 -0.70 -1.95; Ir 0.16 1.74 -1.93; Ir 1.58 -0.73 -1.93; Ir -2.60 1.68 -2.05; Ir 0.16 -3.09 -2.05; Ir 2.91 1.68 -2.00"}, "rearranged structure": {"energy_over_the_lowest_site_eV": -2.001, "nearest_neighbours_A": "1 O at 1.69, 2 O at 1.81, 1 Ir at 2.53", "height_over_the_clean_slab's_outermost_atom_A": 1.0, "most_displaced_atom_of_the_slab": "O, by 2.98 Å, with its neighbours 1 Mo at 1.69 Å", "adatom's_Bader_charge_e": 2.29, "adatom's_Hirshfeld_moment_muB": 0.0, "change_in_the_work_function_eV": 0.5, "atoms_around_the_adatom_A": "Mo 0.00 0.00 0.00; O -0.84 0.49 1.38; O 1.66 0.72 -0.12; O 0.21 -1.80 -0.12; Ir -1.11 0.64 -2.18; Ir 1.75 0.63 -2.18; Ir 0.33 -1.83 -2.18; Ir 0.31 2.93 -2.27; Ir -2.38 -1.73 -2.27; Ir 3.02 -1.75 -2.27"}}, "in_the_other_searches": {"RPBE": {"lowest site": {"nearest_neighbours_A": "1 Ir at 2.36, 1 Ir at 2.37, 1 Ir at 2.38", "size_of_the_adatom's_moment_muB": 0.0}}}, "clean_surface": {"work_function_eV": {"r²SCAN+rVV10": 5.73, "PBEsol": 5.71, "RPBE": 5.51}, "top_layer's_d_band_centre_from_the_Fermi_level_eV": {"r²SCAN+rVV10": {"Ir": -2.46}}}, "free_atom": {"moment_muB": {"r²SCAN+rVV10": 6.0, "PBEsol": 6.0, "RPBE": 6.0}}, "notes_on_the_results": {"doubts": ["The search met a structure in which the atom has gone beneath the surface, or displaced or reacted with its atoms, and which is 2.00 eV lower in r²SCAN+rVV10 and 5.35 eV lower in RPBE. So any barriers are those of a metastable adatom, and the barrier to that structure, which wasn't calculated, may be lower."]}, "run_times": ["r²SCAN+rVV10 relaxation of a bulk metal in the DFT code (1 atoms): 12 s on 8 vCPUs (AMD EPYC).", "r²SCAN+rVV10 relaxation of a clean slab (68 atoms): 649 s on 16 vCPUs (AMD EPYC).", "search for sites and paths on the learned potential PET-MAD-S v1.6.0 (69 atoms): 229 s on 8 vCPUs (AMD EPYC).", "r²SCAN+rVV10 single points that steer the search in the DFT code, 5 runs (69 atoms): 314 to 926 s each on 16 vCPUs (AMD EPYC, AMD EPYC 9755, Intel Xeon, Intel Xeon 6975P-C).", "search for sites and paths on the learned potential PET-MAD-S v1.6.0, corrected to the DFT points so far, 6 runs (69 atoms): 287 to 2,537 s each on 8 vCPUs (AMD EPYC, Intel Xeon).", "r²SCAN+rVV10 points that settle a minimum, and its search for lower states, in the DFT code, 3 runs (69 atoms): 1,597 to 2,189 s each on 16 vCPUs (AMD EPYC, Intel Xeon, Intel Xeon 6975P-C).", "r²SCAN+rVV10 points that settle a saddle, and its search for lower states, in the DFT code, 2 runs (69 atoms): 927 to 1,119 s each on 16 vCPUs (AMD EPYC, Intel Xeon 6975P-C).", "search for sites and paths on the learned potential PET-MAD-S v1.6.0, corrected to the DFT points so far, 3 runs (69 atoms): 518 to 2,163 s each on 16 vCPUs (AMD EPYC).", "r²SCAN+rVV10 single point of a clean slab, with the search for lower states, in the DFT code (68 atoms): 1,748 s on 16 vCPUs (Intel Xeon).", "r²SCAN+rVV10 states of a free atom in the DFT code (1 atoms): 34 s on 8 vCPUs (AMD EPYC).", "PBEsol relaxation of a bulk metal in the DFT code (1 atoms): 8 s on 8 vCPUs (AMD EPYC).", "PBEsol relaxation of a clean slab, 2 runs (68 atoms): 68 to 329 s each on 16 vCPUs (AMD EPYC, Intel Xeon).", "PBEsol single point of a clean slab, with the search for lower states, in the DFT code (68 atoms): 764 s on 16 vCPUs (Intel Xeon).", "PBEsol states of a free atom in the DFT code (1 atoms): 13 s on 8 vCPUs (AMD EPYC).", "PBEsol points that settle a minimum, and its search for lower states, in the DFT code (69 atoms): 606 s on 16 vCPUs (AMD EPYC).", "RPBE relaxation of a bulk metal in the DFT code (1 atoms): 9 s on 8 vCPUs (AMD EPYC).", "RPBE relaxation of a clean slab, 2 runs (68 atoms): 43 to 528 s each on 16 vCPUs (Intel Xeon, Intel Xeon 6975P-C).", "RPBE single point of a clean slab, with the search for lower states, in the DFT code (68 atoms): 287 s on 16 vCPUs (AMD EPYC).", "RPBE states of a free atom in the DFT code (1 atoms): 12 s on 8 vCPUs (AMD EPYC).", "RPBE points that settle a minimum, and its search for lower states, in the DFT code, 5 runs (69 atoms): 245 to 2,773 s each on 16 vCPUs (AMD EPYC, AMD EPYC 9755, Intel Xeon 6975P-C, Intel Xeon Platinum 8488C).", "RPBE single points that steer the search in the DFT code, 4 runs (69 atoms): 51 to 258 s each on 16 vCPUs (Intel Xeon, Intel Xeon 6975P-C).", "RPBE points that settle a saddle, and its search for lower states, in the DFT code, 2 runs (69 atoms): 549 to 600 s each on 16 vCPUs (AMD EPYC, Intel Xeon)."]}